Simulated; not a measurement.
{"formula": "FrMnVF6", "space_group": "Imma", "property": "refractive index and optical absorption", "method": {"name": "r²SCAN+U by independent particles, moved to HSE06's gap, without excitons, local fields, phonons or spin–orbit coupling", "program": "dft", "known_error": "We have no test on magnets, and in our tests on 54 other crystals with direct gaps over 1.2 eV, it missed the refractive index measured below the gap by 3% on average."}, "notes": ["In a magnet one shift for all transitions is crude, and those within an ion's own shell, which colour many such crystals, are missing.", "The onsets share the error of HSE06's gap. In our tests on 44 magnetic insulators of 3d metals, HSE06 missed the measured gap, mostly an edge of absorption, by 0.7 eV on average, and was usually too wide.", "Coordinates of k are in the reciprocal axes of the conventional cell.", "The remaining notes are on the crystal's structure and ground state.", "Nearly all the compounds of Fr from which the hull is built are copies of like elements' compounds, so a missing competing phase is likelier than usual.", "In our tests on five chlorides and bromides, the gap in r²SCAN with a U was up to 1.5 eV too narrow. We have tested no fluoride, whose gap may be several eV too narrow.", "r²SCAN+U can choose the wrong magnetic order, or give one to a crystal that really has none."], "caution": "Some of these results are doubtful; see the notes after them.", "structure": {"cell": {"a": 7.533, "b": 7.581, "c": 10.614}, "sites": [["Fr", "4e", 0, 0.25, 0.6277], ["Mn", "4c", 0.25, 0.25, 0.25], ["V", "4a", 0, 0, 0], ["F", "4e", 0, 0.25, 0.3304], ["F", "4e", 0, 0.25, 0.9418], ["F", "16j", 0.1812, 0.0444, 0.1227]], "relaxed_in": "r²SCAN+U (U = 1.7 eV on Mn and 1 eV on V)", "starting_structure": "a guess, made by putting other elements into another crystal's structure, with its cell estimated from like compounds, by learned potentials and a fit to DFT's volumes"}, "values": {"refractive_index_at_long_wavelengths": 1.53, "electronic_permittivity": 2.34, "refractive_index_at_589_nm": 1.54, "refractive_index_at_589_nm_by_polarisation": {"along a": 1.55, "along b": 1.52, "along c": 1.56}, "birefringence_at_long_wavelengths": 0.031, "birefringence_at_589_nm": 0.035, "abbe_number": 51, "onset_of_direct_absorption_at_1_per_μm_eV": 3.45, "onset_above_band_gap_eV": 0.09, "onset_of_direct_absorption_at_10_per_μm_eV": 6.91, "direct_absorption_at_589_nm_per_μm": 0, "efficiency_of_an_ideal_solar_cell_0.5_μm_thick_by_direct_absorption_percent": 1.0}, "ground_state": {"method": "r²SCAN+U", "program": "dft", "energy_above_hull_meV_per_atom": 0, "magnetic_order": "antiferromagnetic"}, "notes_on_the_results": {"notes": ["Every transition is moved up by 1.61 eV, which makes the least direct gap 3.40 eV, as in HSE06. The band gap in HSE06 is 3.36 eV, and without phonons nothing is absorbed between the two.", "The transition across r²SCAN+U's least direct gap, at the zone-boundary point k = (0.5, 0.5, 0), is forbidden or nearly so: its Kane energy 2|p|²/m is under 0.01 eV. No transition at that point up to 3.0 eV higher has a mean Kane energy of 1 eV.", "Some polarisation reaches 1 per μm at 3.42 eV, but from 4.30 to 4.90 eV none does, and only at 4.96 eV do they all. By axis, it is first reached at 3.63 eV along a, 3.65 eV along b and 3.42 eV along c. In between, the strongest absorption falls back to 0.00 per μm, at 4.52 eV.", "Up to 10 eV, the mean ε₂, smoothed by 0.1 eV, has peaks of 0.34 at 6.1 eV, 0.55 at 7.7 eV, 0.53 at 8.3 eV and 0.62 at 9.0 eV.", "The order of its spins splits polarisations that the given structure makes alike, so the spread of the onsets is unsure, and the birefringence may owe something to that order.", "A weaker band lies below the main absorption, and the onset at 1 per μm may be either's."]}, "run_times": {"this_property": ["HSE06 single point with band energies (18 atoms, 3×3×3 k-mesh, bands at 7 k-points, spin-polarised): 2.0 min on 32 vCPUs (Intel Xeon).", "r²SCAN+U single point with independent-particle optics, 2 runs (18 atoms, 5×5×5 k-mesh, spin-polarised): 3.0 min (1 k-point for the optics, 48 empty bands) and 26 min (82 empty bands, k·p interpolation between the k-points) on 16 vCPUs (Intel Xeon).", "Together these used 8.9 vCPU-hours."]}}